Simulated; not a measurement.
{"formula": "EuCuGa3", "space_group": "I4mm", "property": "phonon-limited electrical resistivity", "method": {"name": "Harmonic phonons and their coupling to each spin's electrons by linear response in PBEsol, without spin–orbit coupling, and then the Boltzmann equation with the spins held in the ground state's order, whose result our own script scales to the converged plasma energies", "program": "dft", "known_error": "It leaves out magnons and disorder of the spins, and in our tests it gave 0.24 to 0.79 times the measured resistivities of seven magnets that are ordered at 300 K, and Fe's current a polarisation of 21%, against 77% measured in a film (arXiv:2412.20531), but no crystal in those tests has f electrons among its bands."}, "notes": ["The mesh of phonons stands for a supercell 12 Å wide.", "The resistivity that is given without an axis is the inverse of the conductivity's mean over directions, any mean free path is a mean too, and each plasma energy a root mean square.", "Magnons and disorder of the spins are left out. They add to the resistivity and mix the two spins' currents, the more so the nearer the ordering temperature is, which isn't calculated here. PBEsol treats the f electrons of Eu as ordinary band electrons, which is wrong where they are nearly localised.", "A magnet's phonons are interpolated plainly, with no correction from the mesh for the Fermi surface, which can put λ a fifth or more off.", "These numbers are for spins that are held in order, which can itself make directions differ. If the real crystal orders only below 300 K, or not at all, then at 300 K its current isn't polarised, and any disordered moments may scatter more than the phonons do.", "It's in PBEsol since we don't run r²SCAN's linear response on magnets.", "The remaining notes are on the crystal's structure and ground state.", "r²SCAN puts Eu's filled 4f levels too high, which narrows the gap of a compound of divalent Eu or closes it, and its volume can be 5% too small.", "r²SCAN can choose the wrong magnetic order in a metal."], "caution": "Some of these results are doubtful; see the notes after them.", "structure": {"cell": {"a": 4.218, "c": 10.531}, "sites": [["Eu", "2a", 0, 0, 0], ["Cu", "2a", 0, 0, 0.3734], ["Ga", "2a", 0, 0, 0.6017], ["Ga", "4b", 0, 0.5, 0.2536]], "relaxed_in": "r²SCAN", "starting_structure": "a measured one from the Crystallography Open Database"}, "values": {"resistivity_300K_microohm_cm": 19, "resistivity_by_axis_300K_microohm_cm": {"a": 19, "c": 18}, "current_weighted_mean_free_path_300K_nm": 8.4, "size_of_the_currents_spin_polarisation_percent": 0, "carriers_by_spin": {"each": {"plasma_energy_eV": 2.9, "states_at_fermi_level_per_eV_per_atom": 0.28, "electron_phonon_coupling_lambda": 0.25, "transport_electron_phonon_coupling": 0.28}}}, "ground_state": {"method": "r²SCAN", "program": "dft", "energy_above_hull_meV_per_atom": 0, "magnetic_order": "antiferromagnetic"}, "notes_on_the_results": {"notes": ["The values aren't for the structure given, but for the one to which it relaxes again in PBEsol, where its volume is 3.0% smaller. The moments within its atoms' spheres are 2% below the ground state's.", "The two spins conduct alike along every direction, so the current isn't polarised.", "Any mean free path isn't scaled to the converged plasma energies, and its convergence wasn't checked. With an eighth of the points on the mesh for the Fermi surface, the resistivity differs by up to 3%. For any spin that carries much of the current, the full mesh's density of states is within 3% of the converged one. The phonons' own mesh wasn't refined. At q = (0.25, −0.25, 0), q = (0.25, −0.25, 1) and q = (0.5, 0, 0.5) in the reciprocal axes of the cell that is given, where a distortion would double the magnetic cell, the phonons are merely interpolated, so an instability there could be missed."]}, "run_times": {"this_property": ["PBEsol single point (10 atoms, 72 k-points, spin-polarised): 8 s on 4 vCPUs (AMD EPYC).", "PBEsol single point (10 atoms, 560 k-points, spin-polarised): 18 s on 16 vCPUs (Intel Xeon).", "PBEsol relaxation (10 atoms, 200 k-points, spin-polarised, 5 steps): 14 s on 16 vCPUs (AMD EPYC).", "PBEsol DFPT electron–phonon coupling with its ground state and Boltzmann resistivity (10 atoms, 216 k-points, 8-point q-mesh, 4,096-point fine k- and q-mesh, spin-polarised): 80 min on 60 vCPUs (Intel Xeon).", "Together these used 81 vCPU-hours."]}}